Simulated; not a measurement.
{"formula": "La5Y2In", "space_group": "Fmm2", "property": "optical response and colour of a metal", "method": {"name": "r²SCAN", "program": "dft", "known_error": "In our tests on 21 metals, its reflectance near 633 nm missed the measured one by 4 percentage points in the median, but by 19 to 28 in copper, TiN and AuAl₂, and in an earlier test by 38 in VN."}, "notes": ["The spectrum is that of independent particles, without local fields or spin–orbit coupling. The free electrons' damping isn't calculated, but taken as 0.1 eV. The transitions between bands are smeared by 0.1 eV, and their lifetimes, which would smooth peaks and dips, are left out.", "A reflectance is a flat surface's at normal incidence, and the colour is that of its mirror reflection in daylight. They and ε are means over polarisations. The film is free-standing and has that mean ε, and the sunlight is AM1.5G. The sphere is far smaller than the wavelength, and a value for a range is a mean over photon energy.", "r²SCAN misplaces the f levels of La, so the transitions from or to them are unreliable.", "The lowest plasmon is taken as the first energy at which ε₁ rises through zero with an ε₂ under 2, or under 5 if that zero is sharp. The strongest peak of energy loss can lie far higher. Over 8 eV ε₁ often grazes zero, so the plasmon can be many eV wide, and another zero could have counted. Its energy hasn't been tested against measurement."], "structure": {"cell": {"a": 7.443, "b": 11.412, "c": 12.704}, "sites": [["La", "4a", 0, 0, 0], ["La", "8b", 0.25, 0.25, 0.0886], ["La", "8d", 0.2165, 0, 0.7563], ["Y", "8c", 0, 0.2255, 0.3464], ["In", "4a", 0, 0, 0.5048]], "relaxed_in": "r²SCAN", "starting_structure": "a calculated one from the Alexandria database"}, "values": {"unscreened_plasma_energy_of_free_electrons_eV": 1.94, "least_unscreened_plasma_energy_over_polarisations_eV": 1.61, "polarisation_of_plasmon_and_onset": "along b", "lowest_plasmon_eV": 10.96, "interband_onset_eV": null, "reflectance_percent": {"450 nm": 63, "550 nm": 65, "633 nm": 65, "650 nm": 65}, "permittivity_at_633_nm": {"ε1": -10, "ε2": 23}, "interband_ε2": {"0.5 eV": 100, "0.75 eV": 58, "1 eV": 47, "1.25 eV": 41, "1.5 eV": 34, "2 eV": 23, "3 eV": 9.7, "5 eV": 4.4}, "plasmonic_quality_−ε1/ε2_at_633_nm": 0.44, "colour_CIELAB": {"L*": 85, "a*": -1, "b*": 2, "C*": 2}, "sunlight_absorbed_by_an_opaque_piece_percent": 34, "daylight_through_a_10_nm_film_percent": 21, "width_of_hyperbolic_range_eV": 0.0, "absorption_of_a_small_sphere_in_water_um2_per_um3": {"400 to 700 nm": 17, "700 to 1350 nm": 3.9}, "mean_interband_ε2_from_800_to_2500_nm": 52}, "ground_state": {"method": "r²SCAN", "program": "dft", "energy_above_hull_meV_per_atom": 26, "magnetic_order": "none"}, "notes_on_the_results": {"notes": ["The free electrons' plasma energy is 1.94 eV (2.1 along a, 2.1 along b and 1.6 along c). The plasmon is given for light polarised along b, where the crystal conducts best. With the transitions between bands, the lowest plasmon lies at 10.96 eV, where that polarisation's ε₁ rises through zero and ε₂, with the free electrons' part, is 0.56.", "For light polarised along b, the ε₂ of the transitions between bands is already over 1 at 0.3 eV, the lowest energy that is looked at, so no onset is given. A clear window, in which it stays under 1 just above the plasmon, is looked for only where the plasmon lies under 5 eV.", "At 633 nm, depending on the polarisation, it reflects 64% along a, 65% along b and 67% along c, a contrast of 3 points.", "The absorption of a small sphere of it in water has no strong, clear peak between 0.5 and 5 eV, but rises to 120 μm² per μm³ by 5 eV. The sphere's plasmon needs ε₁ near −3.5 and a small ε₂.", "From 0.80 eV to 1.11 eV, ε₁ is negative for one polarisation and positive for another, and that is the widest of several such stretches. But to count as hyperbolic it has to be larger in size than ε₂ in both, and no such range is 0.05 eV wide. Within that stretch it comes nearest at 0.92 eV, where ε is −9.2 + 45i along a, −5.0 + 47i along b and 7.7 + 50i along c."]}, "run_times": {"this_property": ["r²SCAN single point with independent-particle optics (8 atoms, 240 k-points, 120-point k-mesh for the optics, 188 bands, k·p interpolation between the k-points): 2.7 min on 4 vCPUs (AMD EPYC)."]}}